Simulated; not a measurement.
{"formula": "MgB2", "space_group": "P6/mmm", "property": "the optical frequencies, with the atoms that move in each", "method": {"name": "lattice dynamics at Γ, starting from the crystal as relaxed in r²SCAN-L", "program": "VASP 6.6.1", "run_in": "r²SCAN-L", "as_run": ["VASP calculated the vibrations at Γ from displacements in r²SCAN-L, for the relaxed crystal."], "in_general": "The harmonic frequencies at the zone centre of the primitive cell are calculated in the ground state's own method and magnetic order, for a metal or an insulator. They leave out the longitudinal shift, anharmonicity and the rest of the zone, so they can't show that a crystal is stable. Against 15 or more crystals' measurements, r²SCAN's and HSE06's highest frequency was typically 2 or 3% off, more if soft. Our DFT code gives the force constants, or VASP the forces on displaced atoms, from which our own scripts take them. The scripts impose the crystal's symmetry and the acoustic sum rule, and find the modes."}, "notes": ["VASP calculated the vibrations at Γ from displacements in r²SCAN-L, for the relaxed crystal."], "values": {"lowest_optical_vibration_at_Γ_in_cm⁻¹": 340, "highest_vibration_at_Γ_without_the_longitudinal_shift_in_cm⁻¹": 693}, "structure": {"cell": {"a": 3.063, "c": 3.485}, "sites": [["Mg", "1a", 0, 0, 0], ["B", "2d", "1/3", "2/3", 0.5]], "relaxed_in": "r²SCAN-L", "starting_structure": "a measured one from the Crystallography Open Database"}, "notes_on_the_results": {"notes": ["Optical vibrations at Γ in cm⁻¹, each with the element that has the largest share of its kinetic energy: 340 (×2, 53% B), 401 (53% B), 537 (×2, 100% B), 693 (100% B).", "Each element's frequency in cm⁻¹, if one of its atoms moved in every primitive cell, all in step, with the other atoms held, as a root mean square over sites and directions: Mg 248 and B 459. That leaves out the forces between an atom and its own copies, the nearest 3.1 Å away, so an atom that moved alone could be far faster. The root mean square of all the frequencies at Γ, with the three acoustic ones as zero, is 401 cm⁻¹."]}, "run_times": {"this_calculation": ["VASP, r²SCAN-L forces in one displaced cell for Γ phonons, 8 runs (3 atoms, 8,379 k-points): 56 s to 3.0 min each on 16 vCPUs, summing to 14 min."]}}